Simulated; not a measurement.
{"material": "amorphous Mg₁O₀.₈₆N₀.₁ on GaAs", "family": "amorphous insulators on silicon, germanium and other cubic channels", "design": {"channel": "GaAs", "host": "Mg", "guest": null, "share": 0.4, "nitrogen": 0.1}, "what": "one periodic stack of amorphous Mg₁O₀.₈₆N₀.₁ and GaAs(001), with two interfaces", "formula": "Ga48Mg88As40N10O85", "method": "A stack is periodic, with two abrupt interfaces on GaAs(001), and has no native oxide, interlayer, hydrogen or fixed charge. Both of the channel's faces end in Ga. The insulator has just enough extra anions to take the electrons of the faces' cut bonds. The insulator was melted and quenched between the faces by the learned potential PET-MAD, with every mass set to 25 u, under restraints that keep the channel whole, its back bonds free of anions, the anions apart and the film unpolarised. Then r²SCAN relaxed it for up to about eight steps at one k-point, with the channel's inner planes held, and lined up the two sides by the potentials at their atoms. The insulator's edges are medians over 6 cells of the glass alone, which PET-MAD quenched and r²SCAN relaxed. They are from PBE0 with 1/ε∞ of exact exchange, in one snapshot of PET-MAD's zero-point and 300 K vibrations. The channel's edges are HSE06's at r²SCAN's lattice, with the valence edge raised as spin–orbit coupling raises r²SCAN's. The code is our DFT code, but for the channel's lattice and spin–orbit shift and the glass's ε∞, which are VASP's.", "check_against_measurements": {"summary": "This method failed its check, against internal photoemission from one group on 12 channels and photoemission from seven groups on silicon. Between channels, a change in the insulator's conduction edge over the channel's valence edge was 0.68 eV off (root mean square), where 0.5 was allowed and predicting no change gives 0.70. A change of insulator was 0.69 eV off for electrons, against 0.64, and 0.87 for holes, against 0.92. Without silica, both were about twice as far off as predicting no change. Against internal photoemission, the conduction edges of insulators other than silica lay 0.5 eV too low on silicon, on average, and 0.5 eV too high on germanium. Barriers for holes were 0.7 eV too high on average, and Al₂O₃'s and HfO₂'s on silicon 0.9 to 2.3 eV too high. Nine of the alloy channels weren't compared, SiGe among them. The channel's gap, which the barrier for electrons subtracts, is unchecked, as are the density, the permittivity and the bonds.", "properties": {}}, "caveats": ["The potential feels no long-range field, and it sets where the ions near the interface end up, and so the interface's dipole. Melting eight pairs again in r²SCAN moved their mean barriers by up to 0.7 eV, and the standard errors leave that out.", "A stack has a gap if r²SCAN gives it over 0.3 eV at its one k-point. The others are averaged in, and the mean is unsound if they are the majority.", "By our own rule, a cell is partly crystallised if its cations' strongest Bragg peak is over half a perfect crystal's. Glassy ones have 0.15 to 0.4 of it, and some lie between.", "The hybrid's gaps of these glasses can miss those of real films by about 2 eV either way. Silica's is 9.9 eV against a measured 8.9 (Afanas'ev and Stesmans, 2000)."], "this_stack": {"electron_barrier_ev": 1.148, "hole_barrier_ev": 1.805, "r2scan_gap_at_one_k_point_ev": 1.61}, "mean_of_all_stacks": {"electron_barrier_ev": 1.201, "hole_barrier_ev": 1.752, "percent_with_a_gap": 90.0}, "partly_crystallised": false, "strongest_bragg_peak_of_the_cations": 0.289, "mean_atom_of_the_channel_faces": {"bonds_to_insulator_anions": 1.938, "bonds_to_insulator_cations": 0.5, "bonds_along_the_face": 0.0, "share_with_under_four_bonds": 0.062}, "largest_force_left_ev_angstrom": 0.079, "quench_ps": 13.8, "structure_from_learned_potential": {"lattice_angstrom": [[11.336, 0.0, 0.0], [0.0, 11.336, 0.0], [0.0, 0.0, 33.244]], "sites_fractional": [["Ga", 0.0267, 0.0295, 0.4197], ["Ga", 0.2268, 0.2412, 0.4334], ["Ga", 0.0377, 0.5346, 0.4271], ["Ga", 0.2347, 0.7237, 0.4158], ["Ga", 0.5236, 0.0004, 0.4285], ["Ga", 0.7225, 0.2267, 0.4386], ["Ga", 0.5081, 0.5262, 0.4249], ["Ga", 0.7238, 0.7263, 0.4308], ["As", 0.13, 0.3787, 0.3851], ["As", 0.381, 0.1315, 0.3906], ["As", 0.1317, 0.8807, 0.3808], ["As", 0.3828, 0.6281, 0.3776], ["As", 0.6238, 0.3713, 0.3897], ["As", 0.8716, 0.1401, 0.3867], ["As", 0.6348, 0.8734, 0.3834], ["As", 0.8755, 0.6268, 0.3886], ["Ga", 0.0006, 0.257, 0.3417], ["Ga", 0.2619, 0.009, 0.3418], ["Ga", 0.9961, 0.7506, 0.3415], ["Ga", 0.2508, 0.4968, 0.3395], ["Ga", 0.5002, 0.2529, 0.3435], ["Ga", 0.7562, 0.0048, 0.3418], ["Ga", 0.5075, 0.7594, 0.3389], ["Ga", 0.7517, 0.4961, 0.3441], ["As", 0.125, 0.125, 0.2984], ["As", 0.375, 0.375, 0.2984], ["As", 0.125, 0.625, 0.2984], ["As", 0.375, 0.875, 0.2984], ["As", 0.625, 0.125, 0.2984], ["As", 0.875, 0.375, 0.2984], ["As", 0.625, 0.625, 0.2984], ["As", 0.875, 0.875, 0.2984], ["Ga", 0.0, 0.0, 0.2558], ["Ga", 0.25, 0.25, 0.2558], ["Ga", 0.0, 0.5, 0.2558], ["Ga", 0.25, 0.75, 0.2558], ["Ga", 0.5, 0.0, 0.2558], ["Ga", 0.75, 0.25, 0.2558], ["Ga", 0.5, 0.5, 0.2558], ["Ga", 0.75, 0.75, 0.2558], ["As", 0.125, 0.375, 0.2131], ["As", 0.375, 0.125, 0.2131], ["As", 0.125, 0.875, 0.2131], ["As", 0.375, 0.625, 0.2131], ["As", 0.625, 0.375, 0.2131], ["As", 0.875, 0.125, 0.2131], ["As", 0.625, 0.875, 0.2131], ["As", 0.875, 0.625, 0.2131], ["Ga", 0.0, 0.25, 0.1705], ["Ga", 0.25, 0.0, 0.1705], ["Ga", 0.0, 0.75, 0.1705], ["Ga", 0.25, 0.5, 0.1705], ["Ga", 0.5, 0.25, 0.1705], ["Ga", 0.75, 0.0, 0.1705], ["Ga", 0.5, 0.75, 0.1705], ["Ga", 0.75, 0.5, 0.1705], ["As", 0.125, 0.125, 0.1279], ["As", 0.375, 0.375, 0.1279], ["As", 0.125, 0.625, 0.1279], ["As", 0.375, 0.875, 0.1279], ["As", 0.625, 0.125, 0.1279], ["As", 0.875, 0.375, 0.1279], ["As", 0.625, 0.625, 0.1279], ["As", 0.875, 0.875, 0.1279], ["Ga", 0.0007, 0.9945, 0.0847], ["Ga", 0.2493, 0.2541, 0.0856], ["Ga", 0.0033, 0.4964, 0.0829], ["Ga", 0.2525, 0.7487, 0.0842], ["Ga", 0.5024, 0.9991, 0.0844], ["Ga", 0.7506, 0.2536, 0.0853], ["Ga", 0.4954, 0.504, 0.0823], ["Ga", 0.7505, 0.7524, 0.0843], ["As", 0.1436, 0.3819, 0.0387], ["As", 0.3874, 0.1415, 0.0435], ["As", 0.1246, 0.8677, 0.0424], ["As", 0.3782, 0.6379, 0.0353], ["As", 0.6322, 0.3823, 0.041], ["As", 0.8799, 0.1313, 0.0413], ["As", 0.6232, 0.8722, 0.0396], ["As", 0.8788, 0.6302, 0.0408], ["Ga", 0.0385, 0.2308, 0.0021], ["Ga", 0.2547, 0.0157, 0.0094], ["Ga", 0.0318, 0.7021, 0.9933], ["Ga", 0.251, 0.5354, 0.9862], ["Ga", 0.5346, 0.2406, 0.9976], ["Ga", 0.73, 0.0252, 0.0033], ["Ga", 0.5077, 0.7556, 0.9863], ["Ga", 0.7352, 0.5306, 0.9982], ["O", 0.7482, 0.6163, 0.8297], ["O", 0.5757, 0.5242, 0.7005], ["O", 0.8713, 0.0508, 0.8323], ["Mg", 0.8301, 0.6579, 0.5319], ["Mg", 0.7971, 0.9583, 0.4833], ["O", 0.8773, 0.5669, 0.6422], ["O", 0.304, 0.1273, 0.9008], ["Mg", 0.5401, 0.544, 0.511], ["Mg", 0.1455, 0.5536, 0.7388], ["Mg", 0.3951, 0.6619, 0.7394], ["Mg", 0.9399, 0.3029, 0.8696], ["Mg", 0.8331, 0.2142, 0.7902], ["Mg", 0.0585, 0.59, 0.5121], ["Mg", 0.4926, 0.9177, 0.7291], ["N", 0.1592, 0.9372, 0.522], ["O", 0.0084, 0.4646, 0.4749], ["Mg", 0.3373, 0.4933, 0.8409], ["O", 0.6476, 0.5289, 0.6207], ["Mg", 0.4404, 0.1521, 0.6683], ["O", 0.7729, 0.7321, 0.9008], ["Mg", 0.0689, 0.8254, 0.4808], ["Mg", 0.1145, 0.7832, 0.6418], ["Mg", 0.1357, 0.3292, 0.5283], ["Mg", 0.7332, 0.5591, 0.6755], ["Mg", 0.9804, 0.4476, 0.9437], ["Mg", 0.9906, 0.8811, 0.5571], ["Mg", 0.0419, 0.058, 0.7279], ["O", 0.5439, 0.7741, 0.6209], ["Mg", 0.0657, 0.4656, 0.8364], ["O", 0.7796, 0.9895, 0.9479], ["O", 0.3897, 0.1136, 0.5173], ["Mg", 0.0345, 0.0755, 0.5063], ["O", 0.491, 0.9815, 0.6718], ["Mg", 0.6384, 0.8992, 0.65], ["O", 0.8781, 0.0902, 0.7499], ["O", 0.6436, 0.9054, 0.8333], ["O", 0.198, 0.5041, 0.5366], ["Mg", 0.6205, 0.6757, 0.9191], ["Mg", 0.1442, 0.1676, 0.9219], ["O", 0.9775, 0.8543, 0.6155], ["Mg", 0.631, 0.1881, 0.7355], ["Mg", 0.9743, 0.9033, 0.7948], ["Mg", 0.8941, 0.1214, 0.9317], ["Mg", 0.278, 0.235, 0.8478], ["Mg", 0.2483, 0.079, 0.5644], ["Mg", 0.008, 0.2477, 0.6161], ["N", 0.151, 0.6465, 0.455], ["O", 0.6344, 0.4999, 0.8955], ["Mg", 0.1884, 0.6275, 0.9117], ["Mg", 0.778, 0.7937, 0.8445], ["Mg", 0.9512, 0.7702, 0.7114], ["Mg", 0.4693, 0.452, 0.9174], ["Mg", 0.812, 0.5668, 0.8843], ["O", 0.0016, 0.2665, 0.9475], ["Mg", 0.3893, 0.7493, 0.8842], ["N", 0.0067, 0.14, 0.672], ["N", 0.5033, 0.817, 0.932], ["Mg", 0.6533, 0.3421, 0.5296], ["O", 0.975, 0.7662, 0.8375], ["O", 0.8377, 0.286, 0.6019], ["O", 0.376, 0.7268, 0.6845], ["Mg", 0.7055, 0.751, 0.7397], ["O", 0.7388, 0.798, 0.4803], ["Mg", 0.774, 0.0033, 0.7087], ["O", 0.8694, 0.0017, 0.5369], ["Mg", 0.5209, 0.7843, 0.8156], ["Mg", 0.137, 0.2632, 0.6935], ["Mg", 0.5244, 0.4076, 0.6038], ["Mg", 0.9071, 0.443, 0.7576], ["O", 0.5357, 0.7582, 0.7574], ["Mg", 0.3242, 0.9512, 0.9091], ["Mg", 0.3299, 0.5761, 0.5753], ["Mg", 0.3726, 0.2838, 0.5249], ["Mg", 0.459, 0.398, 0.6819], ["O", 0.7707, 0.7531, 0.577], ["O", 0.7583, 0.311, 0.4833], ["Mg", 0.5024, 0.0224, 0.8373], ["O", 0.5667, 0.0906, 0.8878], ["O", 0.2489, 0.3219, 0.4807], ["O", 0.1031, 0.2323, 0.8661], ["Mg", 0.7395, 0.9242, 0.5684], ["Mg", 0.3338, 0.1259, 0.7573], ["Mg", 0.8773, 0.6572, 0.7933], ["Mg", 0.5979, 0.534, 0.8377], ["N", 0.2022, 0.6824, 0.6002], ["Mg", 0.0366, 0.0803, 0.8501], ["Mg", 0.3695, 0.8732, 0.6486], ["Mg", 0.5262, 0.2739, 0.8217], ["O", 0.8015, 0.231, 0.8969], ["Mg", 0.8978, 0.3855, 0.5074], ["O", 0.462, 0.635, 0.8476], ["Mg", 0.2619, 0.4984, 0.4799], ["O", 0.957, 0.3304, 0.8083], ["Mg", 0.8744, 0.2298, 0.7045], ["Mg", 0.3786, 0.3836, 0.7621], ["O", 0.6632, 0.1845, 0.5523], ["O", 0.4946, 0.3968, 0.5444], ["Mg", 0.0148, 0.5033, 0.6717], ["O", 0.1224, 0.9517, 0.826], ["O", 0.4212, 0.3487, 0.8695], ["Mg", 0.56, 0.7988, 0.4942], ["O", 0.98, 0.7403, 0.5204], ["O", 0.5329, 0.3129, 0.9463], ["Mg", 0.7245, 0.1131, 0.862], ["Mg", 0.2067, 0.8318, 0.7213], ["O", 0.6487, 0.0822, 0.4598], ["O", 0.6677, 0.1765, 0.81], ["Mg", 0.48, 0.8482, 0.5723], ["O", 0.0328, 0.0202, 0.908], ["N", 0.0391, 0.3926, 0.7208], ["Mg", 0.1059, 0.307, 0.7736], ["Mg", 0.3031, 0.9941, 0.4872], ["O", 0.5945, 0.9209, 0.5371], ["O", 0.8189, 0.8226, 0.7801], ["Mg", 0.8158, 0.4681, 0.5959], ["O", 0.1307, 0.1062, 0.9823], ["Mg", 0.8508, 0.744, 0.6299], ["O", 0.8097, 0.4632, 0.9543], ["O", 0.2725, 0.9341, 0.9633], ["Mg", 0.628, 0.6572, 0.5817], ["O", 0.1695, 0.1714, 0.7459], ["Mg", 0.1007, 0.9405, 0.9573], ["O", 0.9843, 0.2395, 0.5252], ["O", 0.9966, 0.8083, 0.9524], ["O", 0.1408, 0.1101, 0.4515], ["Mg", 0.0887, 0.5376, 0.5887], ["O", 0.2499, 0.2589, 0.566], ["Mg", 0.9296, 0.0169, 0.6305], ["N", 0.7783, 0.8162, 0.6853], ["O", 0.0464, 0.8891, 0.7406], ["O", 0.2474, 0.3736, 0.8045], ["O", 0.598, 0.6396, 0.4526], ["O", 0.9438, 0.5123, 0.5534], ["Mg", 0.6934, 0.187, 0.628], ["O", 0.4426, 0.9067, 0.4648], ["O", 0.5315, 0.43, 0.7934], ["O", 0.9594, 0.9565, 0.4631], ["O", 0.706, 0.5222, 0.5364], ["Mg", 0.2655, 0.3389, 0.6185], ["O", 0.6025, 0.1023, 0.979], ["O", 0.1899, 0.5723, 0.8556], ["O", 0.2063, 0.9128, 0.667], ["O", 0.4009, 0.1538, 0.8127], ["O", 0.0259, 0.5664, 0.7872], ["O", 0.5353, 0.2732, 0.6405], ["Mg", 0.2282, 0.8266, 0.5656], ["O", 0.4533, 0.2495, 0.7265], ["O", 0.0971, 0.401, 0.6269], ["Mg", 0.1627, 0.0669, 0.6471], ["Mg", 0.4539, 0.2066, 0.9069], ["O", 0.7936, 0.5845, 0.7417], ["N", 0.3798, 0.49, 0.63], ["O", 0.726, 0.1595, 0.6858], ["O", 0.2718, 0.2043, 0.658], ["O", 0.7662, 0.3284, 0.7469], ["O", 0.3974, 0.8855, 0.8441], ["Mg", 0.7032, 0.3554, 0.9251], ["O", 0.3351, 0.9546, 0.7505], ["Mg", 0.7377, 0.9878, 0.7909], ["O", 0.2238, 0.7956, 0.896], ["Mg", 0.1281, 0.6855, 0.8151], ["O", 0.3198, 0.5035, 0.7254], ["Mg", 0.5966, 0.9811, 0.9328], ["O", 0.9544, 0.4679, 0.8839], ["Mg", 0.5005, 0.628, 0.6545], ["Mg", 0.5592, 0.0814, 0.5209], ["Mg", 0.262, 0.6051, 0.6611], ["O", 0.4266, 0.4918, 0.47], ["Mg", 0.0749, 0.8594, 0.876], ["O", 0.6328, 0.0089, 0.745], ["Mg", 0.8409, 0.835, 0.9382], ["O", 0.333, 0.5409, 0.9357], ["O", 0.7497, 0.0114, 0.6187], ["Mg", 0.6549, 0.4669, 0.7503], ["N", 0.1022, 0.5779, 0.9642], ["O", 0.0762, 0.0865, 0.5945], ["Mg", 0.8372, 0.1718, 0.5539], ["O", 0.488, 0.6873, 0.5414], ["N", 0.0975, 0.6644, 0.6904], ["O", 0.2473, 0.7284, 0.7736], ["O", 0.6233, 0.6318, 0.9758], ["Mg", 0.2729, 0.8955, 0.8018], ["O", 0.3412, 0.9344, 0.59]]}, "structure_after_r2scan": {"lattice_angstrom": [[11.336, 0.0, 0.0], [0.0, 11.336, 0.0], [0.0, 0.0, 33.244]], "sites_fractional": [["Ga", 0.0213, 0.0229, 0.4196], ["Ga", 0.2203, 0.235, 0.4338], ["Ga", 0.0287, 0.533, 0.4275], ["Ga", 0.2294, 0.7205, 0.4184], ["Ga", 0.5134, 0.9938, 0.4285], ["Ga", 0.7128, 0.2182, 0.4403], ["Ga", 0.5003, 0.5209, 0.4248], ["Ga", 0.7148, 0.7216, 0.4316], ["As", 0.1256, 0.3772, 0.386], ["As", 0.3775, 0.1302, 0.3907], ["As", 0.1294, 0.8769, 0.3812], ["As", 0.3769, 0.6272, 0.3783], ["As", 0.6213, 0.3682, 0.3907], ["As", 0.8682, 0.1382, 0.3876], ["As", 0.6303, 0.8708, 0.3837], ["As", 0.8704, 0.6272, 0.3886], ["Ga", 0.9981, 0.2552, 0.3422], ["Ga", 0.26, 0.0068, 0.3422], ["Ga", 0.9938, 0.7485, 0.3417], ["Ga", 0.248, 0.4946, 0.3401], ["Ga", 0.4991, 0.2513, 0.3437], ["Ga", 0.7542, 0.0026, 0.3425], ["Ga", 0.5041, 0.7565, 0.3393], ["Ga", 0.7496, 0.4943, 0.3445], ["As", 0.125, 0.125, 0.2984], ["As", 0.375, 0.375, 0.2984], ["As", 0.125, 0.625, 0.2984], ["As", 0.375, 0.875, 0.2984], ["As", 0.625, 0.125, 0.2984], ["As", 0.875, 0.375, 0.2984], ["As", 0.625, 0.625, 0.2984], ["As", 0.875, 0.875, 0.2984], ["Ga", 0.0, 0.0, 0.2558], ["Ga", 0.25, 0.25, 0.2558], ["Ga", 0.0, 0.5, 0.2558], ["Ga", 0.25, 0.75, 0.2558], ["Ga", 0.5, 0.0, 0.2558], ["Ga", 0.75, 0.25, 0.2558], ["Ga", 0.5, 0.5, 0.2558], ["Ga", 0.75, 0.75, 0.2558], ["As", 0.125, 0.375, 0.2131], ["As", 0.375, 0.125, 0.2131], ["As", 0.125, 0.875, 0.2131], ["As", 0.375, 0.625, 0.2131], ["As", 0.625, 0.375, 0.2131], ["As", 0.875, 0.125, 0.2131], ["As", 0.625, 0.875, 0.2131], ["As", 0.875, 0.625, 0.2131], ["Ga", 0.0, 0.25, 0.1705], ["Ga", 0.25, 0.0, 0.1705], ["Ga", 0.0, 0.75, 0.1705], ["Ga", 0.25, 0.5, 0.1705], ["Ga", 0.5, 0.25, 0.1705], ["Ga", 0.75, 0.0, 0.1705], ["Ga", 0.5, 0.75, 0.1705], ["Ga", 0.75, 0.5, 0.1705], ["As", 0.125, 0.125, 0.1279], ["As", 0.375, 0.375, 0.1279], ["As", 0.125, 0.625, 0.1279], ["As", 0.375, 0.875, 0.1279], ["As", 0.625, 0.125, 0.1279], ["As", 0.875, 0.375, 0.1279], ["As", 0.625, 0.625, 0.1279], ["As", 0.875, 0.875, 0.1279], ["Ga", 0.0025, 0.9913, 0.0834], ["Ga", 0.2488, 0.253, 0.0852], ["Ga", 0.0043, 0.4948, 0.0831], ["Ga", 0.2535, 0.7473, 0.0839], ["Ga", 0.5014, 0.9985, 0.0844], ["Ga", 0.7505, 0.2518, 0.0854], ["Ga", 0.494, 0.5026, 0.0826], ["Ga", 0.7507, 0.7509, 0.0849], ["As", 0.1387, 0.3764, 0.038], ["As", 0.381, 0.1354, 0.0432], ["As", 0.1273, 0.8634, 0.0406], ["As", 0.3731, 0.6296, 0.0359], ["As", 0.6263, 0.3756, 0.0423], ["As", 0.8746, 0.1254, 0.0416], ["As", 0.6205, 0.8678, 0.0412], ["As", 0.8761, 0.6248, 0.0427], ["Ga", 0.0308, 0.2227, 0.0021], ["Ga", 0.2521, 0.015, 0.0045], ["Ga", 0.0225, 0.699, 0.9945], ["Ga", 0.237, 0.5297, 0.9869], ["Ga", 0.5241, 0.2365, 0.9984], ["Ga", 0.7225, 0.0205, 0.0035], ["Ga", 0.5088, 0.7437, 0.9898], ["Ga", 0.7333, 0.5197, 0.0011], ["O", 0.7264, 0.6087, 0.8301], ["O", 0.5476, 0.5094, 0.7008], ["O", 0.8461, 0.0196, 0.8361], ["Mg", 0.8154, 0.6521, 0.5336], ["Mg", 0.7846, 0.9529, 0.4819], ["O", 0.849, 0.5532, 0.6428], ["O", 0.2785, 0.1377, 0.8974], ["Mg", 0.5235, 0.5341, 0.5116], ["Mg", 0.1139, 0.5365, 0.7381], ["Mg", 0.3692, 0.6532, 0.7408], ["Mg", 0.9113, 0.2975, 0.8678], ["Mg", 0.794, 0.2103, 0.7891], ["Mg", 0.0421, 0.5854, 0.5126], ["Mg", 0.4717, 0.9112, 0.7306], ["N", 0.1458, 0.9316, 0.5224], ["O", 0.981, 0.4681, 0.4741], ["Mg", 0.3207, 0.4935, 0.8411], ["O", 0.6206, 0.5131, 0.621], ["Mg", 0.4095, 0.1347, 0.6659], ["O", 0.764, 0.7249, 0.9012], ["Mg", 0.0534, 0.8204, 0.4827], ["Mg", 0.0918, 0.7692, 0.6423], ["Mg", 0.1201, 0.3208, 0.5285], ["Mg", 0.7053, 0.5351, 0.6753], ["Mg", 0.9658, 0.4387, 0.9436], ["Mg", 0.9804, 0.8898, 0.5603], ["Mg", 0.0151, 0.0471, 0.7288], ["O", 0.5197, 0.7593, 0.6219], ["Mg", 0.055, 0.4501, 0.8366], ["O", 0.7654, 0.9826, 0.9489], ["O", 0.3742, 0.104, 0.5166], ["Mg", 0.0213, 0.07, 0.5059], ["O", 0.4682, 0.9685, 0.6725], ["Mg", 0.6161, 0.8861, 0.6501], ["O", 0.8527, 0.0837, 0.7519], ["O", 0.6162, 0.8964, 0.8335], ["O", 0.1798, 0.4935, 0.5368], ["Mg", 0.6163, 0.6629, 0.9224], ["Mg", 0.1221, 0.166, 0.9207], ["O", 0.9534, 0.8428, 0.6175], ["Mg", 0.6017, 0.1853, 0.7282], ["Mg", 0.9501, 0.8929, 0.796], ["Mg", 0.8813, 0.1124, 0.933], ["Mg", 0.253, 0.2347, 0.8467], ["Mg", 0.232, 0.064, 0.5638], ["Mg", 0.9835, 0.2317, 0.6151], ["N", 0.1415, 0.6414, 0.4565], ["O", 0.6198, 0.4939, 0.8973], ["Mg", 0.1695, 0.6219, 0.912], ["Mg", 0.7551, 0.79, 0.8446], ["Mg", 0.9287, 0.7632, 0.7113], ["Mg", 0.4526, 0.4483, 0.9175], ["Mg", 0.8009, 0.5631, 0.882], ["O", 0.9893, 0.26, 0.9486], ["Mg", 0.3764, 0.7499, 0.8929], ["N", 0.982, 0.1245, 0.6721], ["N", 0.5032, 0.7994, 0.9362], ["Mg", 0.6341, 0.3322, 0.5321], ["O", 0.9564, 0.7519, 0.8364], ["O", 0.8173, 0.2767, 0.599], ["O", 0.352, 0.7125, 0.6854], ["Mg", 0.6828, 0.7395, 0.7403], ["O", 0.7261, 0.7928, 0.4812], ["Mg", 0.7486, 0.997, 0.71], ["O", 0.8497, 0.9956, 0.536], ["Mg", 0.4914, 0.7792, 0.8178], ["Mg", 0.1098, 0.2471, 0.6934], ["Mg", 0.4984, 0.3925, 0.6049], ["Mg", 0.8759, 0.4326, 0.7577], ["O", 0.5119, 0.7501, 0.759], ["Mg", 0.2899, 0.9642, 0.8974], ["Mg", 0.3072, 0.5622, 0.577], ["Mg", 0.3547, 0.272, 0.5257], ["Mg", 0.4309, 0.3829, 0.6825], ["O", 0.7468, 0.7402, 0.5784], ["O", 0.7429, 0.2947, 0.4872], ["Mg", 0.4852, 0.022, 0.8368], ["O", 0.54, 0.0778, 0.891], ["O", 0.2347, 0.3159, 0.4814], ["O", 0.0737, 0.228, 0.8642], ["Mg", 0.7217, 0.9104, 0.5671], ["Mg", 0.31, 0.1182, 0.7576], ["Mg", 0.8559, 0.6477, 0.7937], ["Mg", 0.5753, 0.532, 0.8399], ["N", 0.1823, 0.6716, 0.6009], ["Mg", 0.0097, 0.0715, 0.8503], ["Mg", 0.3479, 0.8569, 0.649], ["Mg", 0.5045, 0.2716, 0.8217], ["O", 0.784, 0.2198, 0.8987], ["Mg", 0.8803, 0.3818, 0.5083], ["O", 0.4402, 0.6345, 0.8518], ["Mg", 0.2505, 0.492, 0.4804], ["O", 0.9213, 0.3199, 0.8073], ["Mg", 0.8539, 0.223, 0.7039], ["Mg", 0.3466, 0.3749, 0.7629], ["O", 0.6397, 0.1745, 0.5551], ["O", 0.4737, 0.3874, 0.5451], ["Mg", 0.9872, 0.4886, 0.671], ["O", 0.101, 0.9447, 0.8272], ["O", 0.4037, 0.3488, 0.8696], ["Mg", 0.5447, 0.7898, 0.4937], ["O", 0.9657, 0.7376, 0.5231], ["O", 0.5149, 0.3078, 0.9472], ["Mg", 0.7036, 0.0966, 0.8664], ["Mg", 0.1853, 0.8241, 0.7224], ["O", 0.6385, 0.0735, 0.4602], ["O", 0.6433, 0.1675, 0.8167], ["Mg", 0.4621, 0.8359, 0.5727], ["O", 0.0202, 0.0138, 0.9081], ["N", 0.0038, 0.374, 0.72], ["Mg", 0.0714, 0.293, 0.7737], ["Mg", 0.2859, 0.9893, 0.485], ["O", 0.5746, 0.9101, 0.5372], ["O", 0.7945, 0.8131, 0.7807], ["Mg", 0.7941, 0.4582, 0.5947], ["O", 0.1219, 0.0993, 0.9817], ["Mg", 0.8263, 0.7321, 0.6314], ["O", 0.7981, 0.4479, 0.9569], ["O", 0.2783, 0.9475, 0.9561], ["Mg", 0.6062, 0.6429, 0.5824], ["O", 0.1439, 0.1609, 0.7468], ["Mg", 0.1043, 0.9233, 0.9522], ["O", 0.9696, 0.2328, 0.5237], ["O", 0.9809, 0.8065, 0.9553], ["O", 0.1384, 0.1004, 0.4514], ["Mg", 0.0678, 0.5283, 0.5892], ["O", 0.23, 0.2444, 0.5661], ["Mg", 0.8973, 0.0017, 0.6335], ["N", 0.7564, 0.813, 0.6867], ["O", 0.0237, 0.8789, 0.7418], ["O", 0.2139, 0.3691, 0.8054], ["O", 0.5894, 0.6336, 0.4526], ["O", 0.9256, 0.5069, 0.5538], ["Mg", 0.6684, 0.1717, 0.6244], ["O", 0.4276, 0.8989, 0.4631], ["O", 0.4996, 0.4305, 0.7948], ["O", 0.9483, 0.9531, 0.4626], ["O", 0.6882, 0.5105, 0.5378], ["Mg", 0.2395, 0.3246, 0.6186], ["O", 0.5931, 0.0977, 0.9816], ["O", 0.171, 0.5659, 0.8564], ["O", 0.1847, 0.8984, 0.6674], ["O", 0.3781, 0.154, 0.8122], ["O", 0.0038, 0.5518, 0.7872], ["O", 0.5093, 0.2561, 0.641], ["Mg", 0.2113, 0.813, 0.5651], ["O", 0.4241, 0.244, 0.726], ["O", 0.0719, 0.3876, 0.6262], ["Mg", 0.1344, 0.049, 0.6464], ["Mg", 0.4331, 0.204, 0.9068], ["O", 0.765, 0.5726, 0.7427], ["N", 0.3534, 0.4736, 0.6312], ["O", 0.709, 0.1503, 0.6831], ["O", 0.2434, 0.1885, 0.6573], ["O", 0.7278, 0.3187, 0.7466], ["O", 0.371, 0.8883, 0.8477], ["Mg", 0.6878, 0.3483, 0.9265], ["O", 0.3146, 0.9476, 0.7519], ["Mg", 0.7139, 0.9784, 0.7919], ["O", 0.1972, 0.7951, 0.9], ["Mg", 0.1066, 0.6721, 0.8143], ["O", 0.2886, 0.4952, 0.7266], ["Mg", 0.569, 0.9717, 0.9367], ["O", 0.9382, 0.4593, 0.8838], ["Mg", 0.4747, 0.6134, 0.6551], ["Mg", 0.5418, 0.0708, 0.5221], ["Mg", 0.2376, 0.5905, 0.6633], ["O", 0.415, 0.4847, 0.469], ["Mg", 0.0483, 0.8487, 0.8751], ["O", 0.6074, 0.0109, 0.7462], ["Mg", 0.8226, 0.8251, 0.9415], ["O", 0.3186, 0.5398, 0.9369], ["O", 0.7234, 0.9961, 0.6176], ["Mg", 0.6232, 0.461, 0.7514], ["N", 0.0871, 0.5715, 0.9655], ["O", 0.0493, 0.0657, 0.593], ["Mg", 0.8163, 0.1652, 0.5506], ["O", 0.4702, 0.6775, 0.5412], ["N", 0.07, 0.6499, 0.6906], ["O", 0.2286, 0.7236, 0.7755], ["O", 0.6288, 0.6274, 0.9799], ["Mg", 0.2496, 0.8878, 0.8026], ["O", 0.3226, 0.9216, 0.5905]]}, "definitions": "The barrier for holes is the channel's valence edge less the insulator's, and that for electrons is the insulator's conduction edge less the channel's. By our own rule, the glass's valence edge passes over one filled level for every 20 anions, which in oxides usually puts it 0.2 to 0.7 eV under the highest, and with nitrogen can put it further. Its conduction edge passes over up to as many empty levels that are spread over fewer than ten atoms.", "run_times": ["r²SCAN and HSE06 on the channel's crystal in our DFT code (8 atoms): 46 s on 16 vCPUs (Intel Xeon).", "melt, quench and vibrations of the glass with PET-MAD, 6 runs (133 atoms): 2,557 to 3,021 s each on 4 vCPUs (AMD EPYC).", "r²SCAN relaxation of the glass in our DFT code, 6 runs (133 atoms): 213 to 528 s each on 16 vCPUs (AMD EPYC).", "levels of the glass in our DFT code, once with HSE06 and twice with dielectric-dependent PBE0, 6 runs (133 atoms): 305 to 602 s each on 16 vCPUs (AMD EPYC).", "melt and quench of the insulator on the channel with PET-MAD, 10 runs (271 atoms): 662 to 1,746 s each on 16 vCPUs (AMD EPYC, Intel Xeon).", "r²SCAN relaxation of the stack in our DFT code, 10 runs (271 atoms): 202 to 1,113 s each on 16 vCPUs (AMD EPYC, Intel Xeon)."]}